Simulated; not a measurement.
{"material": "ZrPd₃ on GaAs(001)", "family": "metallic compounds on III–V and II–VI semiconductors", "design": {"semiconductor": "GaAs", "face": "(001)", "contact": "ZrPd3"}, "name": "ZrPd₃ on GaAs(001)", "semiconductor": "GaAs", "semiconductor_face": "(001)", "contact": "ZrPd3", "contact_structure": "relaxed from COD 1523504", "contact_space_group": "P6_3/mmc", "spin": "none, so any magnetic order is left out", "terminating_element": null, "segregated_element": null, "method": "Periodic cells of alternating semiconductor and contact, each with two interfaces and its own orientation of the contact, which takes the strain. The learned potential PET-MAD chose each cell's endings and arrangement. Our DFT code then relaxed all but the semiconductor's middle in r²SCAN (PAW, 480 eV). A barrier joins r²SCAN's Fermi level to the bulk's HSE06 band edges through the electrostatic potential in that middle, with spin–orbit coupling in the valence edge. It and the interface energy are means of the cell's two interfaces. The interface energy is against the bulk semiconductor and the strained contact, whose strain energy is the learned potential's, at the chemical potentials given, which are in the middle of any range that is left free, and against the pure element for any added atoms. That with no reservoir has each cell at the potentials that favour it least, of those that the two crystals allow. A relaxation has settled once its forces are under 0.12 eV/Å and the next step promises under 0.03 eV, or once they are under 0.35 eV/Å and two steps have gained under 0.03 eV.", "check_against_measurements": {"summary": "This method failed its comparison with measurements on such contacts. Against 47 published barriers of cleanly laid contacts on III–V crystals, nearly all pure metals and two on an antimony-covered face, it was 0.30 eV off (root mean square), and 0.19 eV too low on average. The difference between two contacts on one crystal was 0.22 eV off, which is worse than the 0.17 eV of predicting none, though the difference between two semiconductors under one metal did beat that. These compounds, the ordered alloys and interface energies are unchecked. So these values are this method's, and aren't known to be a real contact's.", "properties": {}}, "notes": ["with one cell, the barrier is that of the arrangement found, and another search could give a different one", "arsenic's chemical potential is against its layers as r²SCAN relaxed them, which lie much further apart than in grey arsenic", "every interface is clean and at 0 K; the search lets the outer 3 to 4 Å of each crystal mix, which for a reactive metal can take up most or all of the contact, as that may be only 11 Å thick", "the search is short and can miss the lowest arrangement, and the barriers have no image lowering or band bending", "the k-mesh is shifted to leave out the zone's centre, so states at a band's very edge aren't sampled; a negative barrier means that the Fermi level lies in the band, and its size is rough", "VASP supplied the band edges' small steps from the k-mesh to the true extrema, and the spin–orbit shift"], "caution": "Some of these results are doubtful; see the notes after them.", "electron_barrier_eV": 0.71, "hole_barrier_eV": 0.52, "hse06_band_gap_eV": 1.23, "interface_energy_J_per_m2": 1.11, "interface_energy_with_no_reservoir_J_per_m2": 1.34, "values_are": "means over the cells", "cells_without_a_result": 0, "barrier_standard_error_eV": 0.14, "barrier_standard_error_is": "from the 0.14 eV by which such a contact's cells usually scatter", "chemical_potentials_against_the_elements_eV": {"Ga": -0.45, "As": -0.45, "Zr": -1.72, "Pd": -0.57}, "cells": [{"contact_face": "(0001)", "contact_strains_percent": [0.5, -3.3], "area_angstrom2": 80.4, "formula": "As45Ga40Pd63Zr21", "electron_barrier_eV": 0.71, "hole_barrier_eV": 0.52, "interface_energy_J_per_m2": 1.11, "k_mesh": [6, 2, 1], "largest_force_eV_per_angstrom": 0.06, "relaxation_settled": true, "thickest_mixed_layer_angstrom": 0.0, "contact_atoms": 84, "contact_atoms_over_3.6_angstrom_from_the_semiconductors": 60, "structure_from_the_learned_potential": {"lattice_angstrom": [[4.01, 4.01, 0.0], [-12.029, 8.019, 0.0], [0.741, -0.592, 41.03]], "species": ["Pd", "Pd", "Pd", "Pd", "Pd", "Pd", "Pd", "Pd", "Zr", "Pd", "Zr", "Zr", "Zr", "Pd", "Pd", "Zr", "Pd", "Zr", "Pd", "Pd", "Pd", "Pd", "Pd", "Pd", "As", "As", "As", "As", "As", "Ga", "Ga", "Ga", "Ga", "Ga", "As", "As", "As", "As", "As", "Ga", "Ga", "Ga", "Ga", "Ga", "As", "As", "As", "As", "As", "Ga", "Ga", "Ga", "Ga", "Ga", "As", "As", "As", "As", "As", "Ga", "Ga", "Ga", "Ga", "Ga", "As", "As", "As", "As", "As", "Ga", "Ga", "Ga", "Ga", "Ga", "As", "As", "As", "As", "As", "Ga", "Ga", "Ga", "Ga", "Ga", "As", "As", "As", "As", "As", "Ga", "Ga", "Ga", "Ga", "Ga", "As", "As", "As", "As", "As", "Ga", "Ga", "Ga", "Ga", "Ga", "As", "As", "As", "As", "As", "Pd", "Pd", "Pd", "Pd", "Pd", "Pd", "Pd", "Zr", "Zr", "Pd", "Pd", "Zr", "Zr", "Zr", "Pd", "Zr", "Pd", "Pd", "Pd", "Pd", "Pd", "Pd", "Pd", "Pd", "Pd", "Pd", "Pd", "Pd", "Pd", "Pd", "Zr", "Zr", "Zr", "Pd", "Pd", "Pd", "Zr", "Zr", "Zr", "Pd", "Pd", "Pd", "Pd", "Pd", "Pd", "Pd", "Pd", "Pd", "Pd", "Pd", "Pd", "Pd", "Pd", "Pd", "Pd", "Pd", "Pd", "Zr", "Zr", "Zr"], "cartesian_positions_angstrom": [[-9.515, 7.508, -15.898], [3.767, 4.145, -15.893], [-7.558, 9.476, -15.874], [-0.905, 2.769, -15.853], [-6.884, 6.837, -15.832], [1.13, 4.804, -15.806], [-1.564, 5.497, -15.76], [-4.197, 6.164, -15.738], [1.792, 2.142, -15.794], [-2.247, 8.128, -15.69], [-4.902, 8.798, -15.719], [-3.563, 3.462, -15.685], [-7.072, 11.081, -13.643], [-8.44, 6.434, -13.578], [0.173, 1.553, -13.572], [-5.762, 5.74, -13.478], [-9.127, 8.997, -13.528], [-0.423, 4.268, -13.486], [-3.024, 5.052, -13.444], [2.216, 3.627, -13.484], [-2.433, 2.344, -13.442], [-6.464, 8.388, -13.452], [-1.058, 7.114, -13.361], [-3.755, 7.788, -13.076], [-8.102, 10.02, -11.422], [0.019, 5.888, -11.369], [-8.01, 5.593, -11.374], [-3.94, 6.034, -11.337], [0.013, 2.461, -11.328], [-6.074, 9.94, -10.002], [-6.005, 5.979, -9.948], [-1.974, 2.036, -9.935], [1.993, 2.048, -9.929], [-1.956, 6.024, -9.866], [-10.032, 7.989, -8.592], [-6.042, 7.979, -8.526], [2.036, 4.04, -8.498], [-2.009, 4.012, -8.478], [-5.993, 4.014, -8.48], [-8.054, 8.005, -7.113], [-11.998, 8.013, -7.097], [-4.024, 8.016, -7.097], [0.02, 4.014, -7.086], [-3.999, 4.017, -7.047], [0.013, 2.001, -5.676], [-8.03, 6.01, -5.68], [-8.02, 10.012, -5.685], [0.001, 6.01, -5.661], [-4.011, 6.026, -5.661], [-6.015, 10.024, -4.253], [-2.005, 6.015, -4.253], [-6.015, 6.015, -4.253], [2.005, 2.005, -4.253], [-2.005, 2.005, -4.253], [-10.024, 8.019, -2.835], [-6.015, 4.01, -2.835], [-6.015, 8.019, -2.835], [2.005, 4.01, -2.835], [-2.005, 4.01, -2.835], [-4.01, 8.019, -1.418], [0.0, 4.01, -1.418], [-4.01, 4.01, -1.418], [-8.019, 8.019, -1.418], [0.0, 0.0, -1.418], [-8.019, 6.015, 0.0], [0.0, 6.015, 0.0], [-4.01, 6.015, 0.0], [-8.019, 10.024, 0.0], [0.0, 2.005, 0.0], [-2.005, 6.015, 1.418], [2.005, 2.005, 1.418], [-2.005, 2.005, 1.418], [-6.015, 6.015, 1.418], [-6.015, 10.024, 1.418], [-2.005, 8.019, 2.835], [2.005, 4.01, 2.835], [-2.005, 4.01, 2.835], [-6.015, 8.019, 2.835], [-10.024, 8.019, 2.835], [0.0, 4.01, 4.253], [-8.019, 8.019, 4.253], [0.0, 0.0, 4.253], [-4.01, 4.01, 4.253], [-4.01, 8.019, 4.253], [-0.0, 6.025, 5.681], [-8.021, 10.024, 5.66], [-0.017, 2.007, 5.662], [-4.002, 6.015, 5.686], [-8.02, 6.002, 5.675], [-10.037, 10.022, 7.046], [-6.024, 10.012, 7.084], [-2.007, 2.028, 7.101], [-6.014, 5.987, 7.096], [-1.995, 6.054, 7.116], [-10.037, 8.031, 8.476], [1.991, 3.994, 8.481], [-6.057, 7.993, 8.493], [-1.975, 4.044, 8.535], [-5.991, 4.021, 8.595], [-8.04, 11.985, 9.864], [-4.066, 8.037, 9.922], [-8.06, 7.996, 9.93], [0.029, 4.003, 9.951], [-3.937, 4.076, 10.012], [-8.488, 6.007, 11.315], [-0.027, 1.939, 11.338], [0.413, 6.006, 11.379], [-7.89, 10.012, 11.361], [-4.03, 6.112, 11.426], [-1.781, 1.746, 13.08], [2.906, 3.06, 13.357], [-2.379, 4.447, 13.457], [-8.364, 8.44, 13.423], [-5.635, 7.798, 13.468], [0.958, 1.015, 13.435], [-2.985, 7.109, 13.527], [-6.274, 10.44, 13.486], [0.267, 3.749, 13.493], [-7.569, 5.831, 13.552], [-0.425, 6.424, 13.584], [-5.064, 5.058, 13.656], [-2.793, 2.886, 15.73], [-9.486, 9.569, 15.674], [1.89, 4.245, 15.698], [-4.151, 8.219, 15.782], [-0.159, 2.184, 15.743], [-7.51, 11.581, 15.754], [-6.815, 8.881, 15.788], [-0.829, 4.869, 15.848], [-8.788, 6.91, 15.834], [-3.463, 5.542, 15.884], [-6.155, 6.244, 15.884], [-1.496, 7.498, 15.905], [-2.354, 4.412, 18.199], [2.988, 3.092, 18.092], [-7.7, 5.763, 18.188], [-5.69, 7.772, 18.186], [-0.344, 6.423, 18.196], [0.989, 1.091, 18.108], [-5.023, 5.085, 18.245], [0.325, 3.753, 18.162], [-6.368, 10.447, 18.15], [-3.024, 7.095, 18.22], [-1.69, 1.747, 18.126], [-8.364, 8.446, 18.142], [-1.889, 5.965, 20.553], [-0.562, 0.63, 20.472], [-7.24, 7.31, 20.51], [-5.222, 9.301, 20.507], [-3.883, 3.945, 20.561], [1.458, 2.622, 20.476], [-4.556, 6.666, 20.553], [0.781, 5.33, 20.522], [-9.914, 8.015, 20.47], [-6.6, 4.625, 20.552], [-1.255, 3.289, 20.52], [-7.944, 9.989, 20.47], [-3.014, 7.101, 22.924], [-1.696, 1.75, 22.859], [-8.37, 8.446, 22.814], [-5.683, 7.772, 22.855], [-0.349, 6.432, 22.929], [0.982, 1.093, 22.818], [-2.354, 4.421, 22.915], [2.984, 3.092, 22.824], [-7.693, 5.759, 22.859], [-5.022, 5.087, 22.894], [0.314, 3.761, 22.858], [-6.361, 10.446, 22.796]]}, "structure_relaxed_in_r2scan": {"lattice_angstrom": [[4.01, 4.01, 0.0], [-12.029, 8.019, 0.0], [0.734, -0.592, 40.964]], "species": ["Pd", "Pd", "Pd", "Pd", "Pd", "Pd", "Pd", "Pd", "Zr", "Pd", "Zr", "Zr", "Zr", "Pd", "Pd", "Zr", "Pd", "Zr", "Pd", "Pd", "Pd", "Pd", "Pd", "Pd", "As", "As", "As", "As", "As", "Ga", "Ga", "Ga", "Ga", "Ga", "As", "As", "As", "As", "As", "Ga", "Ga", "Ga", "Ga", "Ga", "As", "As", "As", "As", "As", "Ga", "Ga", "Ga", "Ga", "Ga", "As", "As", "As", "As", "As", "Ga", "Ga", "Ga", "Ga", "Ga", "As", "As", "As", "As", "As", "Ga", "Ga", "Ga", "Ga", "Ga", "As", "As", "As", "As", "As", "Ga", "Ga", "Ga", "Ga", "Ga", "As", "As", "As", "As", "As", "Ga", "Ga", "Ga", "Ga", "Ga", "As", "As", "As", "As", "As", "Ga", "Ga", "Ga", "Ga", "Ga", "As", "As", "As", "As", "As", "Pd", "Pd", "Pd", "Pd", "Pd", "Pd", "Pd", "Zr", "Zr", "Pd", "Pd", "Zr", "Zr", "Zr", "Pd", "Zr", "Pd", "Pd", "Pd", "Pd", "Pd", "Pd", "Pd", "Pd", "Pd", "Pd", "Pd", "Pd", "Pd", "Pd", "Zr", "Zr", "Zr", "Pd", "Pd", "Pd", "Zr", "Zr", "Zr", "Pd", "Pd", "Pd", "Pd", "Pd", "Pd", "Pd", "Pd", "Pd", "Pd", "Pd", "Pd", "Pd", "Pd", "Pd", "Pd", "Pd", "Pd", "Zr", "Zr", "Zr"], "cartesian_positions_angstrom": [[-9.496, 7.522, -15.866], [3.784, 4.158, -15.867], [-7.552, 9.482, -15.862], [-0.898, 2.768, -15.845], [-6.884, 6.841, -15.825], [1.152, 4.82, -15.8], [-1.562, 5.501, -15.764], [-4.18, 6.179, -15.745], [1.794, 2.152, -15.74], [-2.233, 8.121, -15.703], [-4.898, 8.819, -15.719], [-3.556, 3.466, -15.672], [-7.037, 11.089, -13.64], [-8.414, 6.421, -13.55], [0.183, 1.568, -13.544], [-5.753, 5.719, -13.53], [-9.092, 8.99, -13.486], [-0.42, 4.278, -13.515], [-3.017, 5.069, -13.443], [2.242, 3.627, -13.489], [-2.418, 2.357, -13.418], [-6.433, 8.376, -13.472], [-1.051, 7.098, -13.346], [-3.74, 7.759, -13.138], [-8.153, 10.157, -11.408], [0.027, 5.84, -11.352], [-8.063, 5.496, -11.353], [-3.94, 6.04, -11.317], [0.02, 2.512, -11.301], [-6.123, 9.945, -10.014], [-6.026, 5.962, -9.972], [-1.958, 2.03, -9.945], [1.974, 2.066, -9.904], [-1.945, 6.02, -9.859], [-10.033, 7.993, -8.586], [-6.08, 7.977, -8.536], [2.031, 4.052, -8.47], [-2.011, 4.006, -8.471], [-5.994, 4.015, -8.478], [-8.064, 8.001, -7.106], [-11.998, 8.016, -7.094], [-4.044, 8.01, -7.121], [0.016, 4.019, -7.078], [-4.004, 4.018, -7.048], [0.012, 2.002, -5.67], [-8.033, 6.001, -5.682], [-8.02, 10.014, -5.68], [-0.001, 6.015, -5.654], [-4.013, 6.03, -5.663], [-6.015, 10.024, -4.253], [-2.005, 6.015, -4.253], [-6.015, 6.015, -4.253], [2.005, 2.005, -4.253], [-2.005, 2.005, -4.253], [-10.024, 8.019, -2.835], [-6.015, 4.01, -2.835], [-6.015, 8.019, -2.835], [2.005, 4.01, -2.835], [-2.005, 4.01, -2.835], [-4.01, 8.019, -1.418], [0.0, 4.01, -1.418], [-4.01, 4.01, -1.418], [-8.019, 8.019, -1.418], [0.0, 0.0, -1.418], [-8.019, 6.015, 0.0], [0.0, 6.015, 0.0], [-4.01, 6.015, 0.0], [-8.019, 10.024, 0.0], [0.0, 2.005, 0.0], [-2.005, 6.015, 1.418], [2.005, 2.005, 1.418], [-2.005, 2.005, 1.418], [-6.015, 6.015, 1.418], [-6.015, 10.024, 1.418], [-2.005, 8.019, 2.835], [2.005, 4.01, 2.835], [-2.005, 4.01, 2.835], [-6.015, 8.019, 2.835], [-10.024, 8.019, 2.835], [0.0, 4.01, 4.253], [-8.019, 8.019, 4.253], [0.0, 0.0, 4.253], [-4.01, 4.01, 4.253], [-4.01, 8.019, 4.253], [0.01, 6.029, 5.685], [-8.023, 10.026, 5.656], [-0.02, 2.009, 5.666], [-4.002, 6.015, 5.682], [-8.02, 6.003, 5.672], [-10.036, 10.025, 7.051], [-6.028, 10.013, 7.081], [-2.0, 2.044, 7.128], [-6.014, 5.984, 7.097], [-1.99, 6.062, 7.112], [-10.027, 8.032, 8.474], [1.992, 3.994, 8.487], [-6.062, 7.996, 8.47], [-1.971, 4.08, 8.548], [-5.994, 4.021, 8.595], [-8.03, 11.978, 9.868], [-4.08, 8.056, 9.91], [-8.05, 7.978, 9.946], [0.044, 4.027, 9.985], [-3.94, 4.121, 10.032], [-8.543, 6.004, 11.304], [-0.027, 1.941, 11.331], [0.506, 6.061, 11.372], [-7.848, 10.001, 11.357], [-4.158, 6.159, 11.425], [-1.747, 1.733, 13.148], [2.927, 3.056, 13.362], [-2.361, 4.421, 13.501], [-8.373, 8.431, 13.419], [-5.631, 7.776, 13.487], [0.944, 1.012, 13.458], [-2.975, 7.079, 13.502], [-6.286, 10.439, 13.531], [0.293, 3.744, 13.552], [-7.585, 5.827, 13.545], [-0.406, 6.401, 13.578], [-5.072, 5.027, 13.661], [-2.808, 2.888, 15.749], [-9.488, 9.57, 15.683], [1.897, 4.237, 15.727], [-4.156, 8.222, 15.743], [-0.171, 2.175, 15.77], [-7.511, 11.585, 15.778], [-6.827, 8.867, 15.802], [-0.831, 4.876, 15.86], [-8.783, 6.91, 15.847], [-3.469, 5.541, 15.89], [-6.164, 6.235, 15.876], [-1.507, 7.487, 15.892], [-2.359, 4.41, 18.193], [2.993, 3.095, 18.1], [-7.701, 5.766, 18.174], [-5.688, 7.772, 18.168], [-0.354, 6.418, 18.18], [0.992, 1.092, 18.112], [-5.034, 5.08, 18.216], [0.323, 3.75, 18.152], [-6.36, 10.45, 18.142], [-3.029, 7.095, 18.196], [-1.694, 1.748, 18.128], [-8.364, 8.449, 18.131], [-1.892, 5.96, 20.522], [-0.559, 0.624, 20.47], [-7.235, 7.309, 20.486], [-5.216, 9.298, 20.486], [-3.882, 3.938, 20.534], [1.465, 2.615, 20.463], [-4.554, 6.666, 20.523], [0.786, 5.329, 20.499], [-9.901, 8.022, 20.455], [-6.607, 4.616, 20.523], [-1.263, 3.279, 20.503], [-7.94, 9.98, 20.46], [-3.016, 7.107, 22.877], [-1.701, 1.751, 22.831], [-8.37, 8.448, 22.791], [-5.683, 7.776, 22.818], [-0.353, 6.429, 22.881], [0.979, 1.092, 22.792], [-2.361, 4.421, 22.871], [2.986, 3.09, 22.8], [-7.692, 5.77, 22.826], [-5.02, 5.092, 22.852], [0.311, 3.757, 22.824], [-6.356, 10.452, 22.778]]}}], "notes_on_the_results": {"notes": ["in cell 1 the two interfaces together are rich in the semiconductor's anions, as the search could choose among a face's endings and add atoms; a real contact with fewer to draw on could have another barrier", "the search could add or remove atoms at the chemical potentials given, as if from a reservoir, and the interface energy includes what that gained; had the two crystals been their only source, with pure elements left over, the same cells would give 1.34 J/m², or less if those elements reacted in turn", "the calculated gap is 0.2 to 0.4 eV narrower than the measured one"]}, "run_times": ["structure search with the learned potential PET-MAD (169 atoms): 1,266 s on 16 vCPUs (AMD EPYC).", "r²SCAN relaxation in our DFT code (169 atoms): 283 s on 16 vCPUs (AMD EPYC).", "r²SCAN single point in our DFT code (169 atoms): 474 s on 60 vCPUs (AMD EPYC)."]}